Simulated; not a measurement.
{"formula": "Cs3Cu2HgCl9", "space_group": "P-3m1", "property": "band gap", "method": {"name": "HSE06, without phonons or spin–orbit coupling", "program": "dft", "known_error": "In our tests on 44 magnetic insulators of 3d metals, HSE06 missed the measured gap, mostly an edge of absorption, by 0.7 eV on average, and was usually too wide."}, "notes": ["Whether the gap is direct is judged in the zone of the magnetic cell, which is twice as large as the crystal's primitive cell and folds its bands.", "HSE06 with spin–orbit coupling isn't set up here for magnets.", "Spin–orbit coupling, which is left out, may change this gap.", "The remaining notes are on the crystal's structure and ground state.", "r²SCAN binds monovalent Cu in halides too weakly against divalent Cu and the metal, by 0.3 to 0.5 eV for each Cu atom in our tests against measurement. So it makes the real CuCl, CuBr and CuI unstable, and halides with less Cu too stable.", "Without a U, r²SCAN+rVV10 can turn an insulating oxide or halide with moments into a metal.", "r²SCAN+rVV10 can give a metal moments that are too large, or that the real one lacks, and can choose the wrong order."], "caution": "The crystal's structure or ground state is in some doubt; see the notes after the results.", "values": {"band_gap_eV": 0.47, "gap_type": "indirect, but nearly direct", "least_direct_gap_eV": 0.49, "band_gap_with_spin_orbit_eV": null, "sizes_of_the_largest_moments_within_atomic_spheres_μB": {"Cu": 0.68}}, "structure": {"cell": {"a": 7.09, "c": 8.71}, "sites": [["Cs", "1a", 0, 0, 0], ["Cs", "2d", "1/3", "2/3", 0.3343], ["Cu", "2d", "1/3", "2/3", 0.8465], ["Hg", "1b", 0, 0, 0.5], ["Cl", "3e", 0.5, 0, 0], ["Cl", "6i", 0.1742, 0.8258, 0.6793]], "relaxed_in": "r²SCAN+rVV10", "starting_structure": "a calculated one from the Alexandria database"}, "ground_state": {"method": "r²SCAN+rVV10", "program": "dft", "energy_above_hull_meV_per_atom": 31, "band_gap_eV": 0.0, "band_gap_with_spin_orbit_eV": 0.0, "magnetic_order": "antiferromagnetic"}, "notes_on_the_results": {"notes": ["The remaining notes are on the crystal's structure and ground state.", "In its magnetic order, a distortion strains the crystal by up to 0.7% and shifts atoms by up to 0.08 Å, which is averaged out in the structure that is given.", "The ground state's Fermi level lies about 0.5 eV below a gap of about 0.7 eV, with 4 holes between them for every 30 atoms."]}, "run_times": {"this_property": ["HSE06 single point with band energies, 2 runs (30 atoms, 18 k-points, spin-polarised): 2.0 min (bands at 11 k-points) and 2.7 min (bands at 5 k-points) on 32 vCPUs (Intel Xeon).", "PBEsol+U single point (30 atoms, 4 k-points, spin-polarised): 23 s on 4 vCPUs (Intel Xeon).", "HSE06 single point (30 atoms, 18 k-points, spin-polarised): 73 s on 32 vCPUs (Intel Xeon).", "Together these used 3.2 vCPU-hours."]}}